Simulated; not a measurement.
{"formula": "CoRu4Al5", "space_group": "P4/mmm", "property": "electric field gradients and quadrupole couplings", "method": {"name": "r²SCAN", "program": "dft", "known_error": "In our tests on 74 crystals, none a known magnet or with a U, 83 quadrupole couplings lay typically 10% from the measured ones, but small ones can be far off, and in four salts with nearly degenerate d orbitals Fe's Mössbauer splittings were mostly 1.6 to 3 times too large."}, "notes": ["The gradients are for atoms at rest. Vzz is the tensor's principal value of largest size. A coupling is the size of eQVzz/h, for the isotope's tabulated quadrupole moment Q (Stone, IAEA, INDC(NDS)-0833, 2021). A site's number counts its element's sites in the structure's order.", "The gradients are those of the magnetic state, whose order, uneven filling of the orbitals or slight distortion can give a site a gradient or an asymmetry that the structure's symmetry forbids. Where it makes a site's atoms differ, the largest is given. An NQR line leaves out the hyperfine field of that order, which would split it.", "The remaining notes are on the crystal's structure and ground state.", "r²SCAN puts the magnetic metals Cr, Fe and Co too low in energy beside many of their compounds, so one that has been made can seem unstable, most of all where that element is among its competing phases.", "r²SCAN can give a metal moments that are too large, or that the real one lacks, and can choose the wrong order."], "caution": "Some of these results are doubtful; see the notes after them.", "structure": {"cell": {"a": 2.961, "c": 14.755}, "sites": [["Co", "1a", 0, 0, 0], ["Ru", "2g", 0, 0, 0.1941], ["Ru", "2g", 0, 0, 0.3984], ["Al", "1d", 0.5, 0.5, 0.5], ["Al", "2h", 0.5, 0.5, 0.0948], ["Al", "2h", 0.5, 0.5, 0.2964]], "relaxed_in": "r²SCAN", "starting_structure": "a calculated one from the Alexandria database"}, "values": {"sites": {"Co": {"Vzz_1e21_V_per_m2": -3.24, "asymmetry": 0.77, "isotope": "59Co", "quadrupole_coupling_size_MHz": 32.9, "highest_NQR_line_MHz": 6.6}, "Ru1": {"Vzz_1e21_V_per_m2": null}, "Ru2": {"Vzz_1e21_V_per_m2": null}, "Al1": {"Vzz_1e21_V_per_m2": 0.01}, "Al2": {"Vzz_1e21_V_per_m2": 0.08, "asymmetry": 0.13, "Vzz_axis": "at right angles to c", "isotope": "27Al", "quadrupole_coupling_size_MHz": 0.272, "highest_NQR_line_MHz": 0.081}, "Al3": {"Vzz_1e21_V_per_m2": 0.02}}}, "ground_state": {"method": "r²SCAN", "program": "dft", "energy_above_hull_meV_per_atom": 14, "magnetic_order": "antiferromagnetic"}, "notes_on_the_results": {"notes": ["In 10²¹ V/m², Vzz comes out as −0.49 (asymmetry 0.67) at Ru1 and +0.75 (asymmetry 0.82) at Ru2. That isn't given as a value, since it changes much with the k-points.", "At Al1, a coarser mesh of k-points changes the gradient by 137%.", "At Al2, a coarser mesh of k-points changes the gradient by 10%.", "At Al3, a coarser mesh of k-points changes the gradient by 46%.", "By Löwdin's projections, Al1's p orbital along the axis of Vzz holds 0.71 electrons, and the two across it 0.71 each on average; Al2's p orbital along the axis of Vzz holds 0.75 electrons, and the two across it 0.76 each on average; Al3's p orbital along the axis of Vzz holds 0.71 electrons, and the two across it 0.71 each on average. These counts move charge from anions to cations, so they compare only between sites with like neighbours, and to about 0.03 electron. In our tests an imbalance of under 0.2 electron followed the gradient poorly.", "At Co, a coarser mesh of k-points may change the gradient by up to a quarter, or by 0.04 × 10²¹ V/m² where it is small.", "At Al1 the asymmetry comes out as 0.17, with Vzz along c, and 27Al's coupling and highest NQR line as 0.043 and 0.013 MHz. Only Vzz is given as a value, and it shows only that the gradient is near zero, since in a metal so small a one may be mostly the k-mesh's noise.", "At Al3 the asymmetry comes out as 0.61, with Vzz at right angles to c, and 27Al's coupling and highest NQR line as 0.057 and 0.016 MHz. Only Vzz is given as a value, and it shows only that the gradient is near zero, since in a metal so small a one may be mostly the k-mesh's noise.", "Where the asymmetry is near 1, Vzz's sign and axis say little.", "The remaining notes are on the crystal's structure and ground state.", "In its magnetic order, a distortion strains the crystal by up to 0.3%, which is averaged out in the structure that is given."]}, "run_times": {"this_property": ["r²SCAN single point with electric field gradients, 2 runs (20 atoms, spin-polarised): 87 s (378 k-points) and 2.9 min (720 k-points) on 16 vCPUs (AMD EPYC).", "r²SCAN single point (20 atoms, 432 k-points, spin-polarised): 83 s on 16 vCPUs (AMD EPYC).", "Together these used 91 vCPU-minutes."]}}